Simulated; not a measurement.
{"formula": "CsCoRuCl6", "space_group": "C2", "property": "altermagnetism and spin splitting", "method": {"name": "r²SCAN+U+rVV10 (U = 2.3 eV on Co)", "program": "dft", "known_error": "Its classing of a given order agreed with a second analysis for all 137 antiferromagnets in our tests, so it is as sure as the calculated order and structure."}, "notes": ["These values belong to the calculated collinear order, which may well not be the real one, and another order would have others.", "The remaining notes are on the crystal's structure and ground state.", "The crystal's structure is within 0.1 Å of space group P312.", "r²SCAN+U+rVV10 can choose the wrong magnetic order, or give one to a crystal that really has none.", "With a U, an order of the d orbitals can distort a crystal far more than it really does."], "caution": "The crystal's structure or ground state is in some doubt; see the notes after the results.", "structure": {"cell": {"a": 6.208, "b": 10.734, "c": 7.843, "beta": 90.43}, "sites": [["Cs", "2a", 0, 0, 0], ["Co", "2b", 0, 0.6695, 0.5], ["Ru", "2b", 0, 0.3339, 0.5], ["Cl", "4c", 0.1301, 0.4979, 0.6767], ["Cl", "4c", 0.1732, 0.1872, 0.6748], ["Cl", "4c", 0.1865, 0.8233, 0.6732]], "relaxed_in": "r²SCAN+U+rVV10 (U = 2.3 eV on Co)", "starting_structure": "a calculated one from the Alexandria database"}, "values": {"is_altermagnet": false, "largest_spin_moment_within_a_sphere_μB": 2.67}, "ground_state": {"method": "r²SCAN+U+rVV10", "program": "dft", "energy_above_hull_meV_per_atom": 57, "magnetic_order": "antiferromagnetic", "kind_of_order_is_decided_in_this_method": false}, "notes_on_the_results": {"notes": ["In the calculated order, spins are parallel out to 3.57 Å, and opposed in all of the Co–Ru pairs at 3.60 Å. The real crystal's pattern can be another.", "It isn't an altermagnet, since a translation takes one spin's atoms to the other's, which makes the two spins' bands the same at every k-point. None of the orders that were searched is one.", "The remaining notes are on the crystal's structure and ground state.", "The crystal's relaxation began in space group P312 with 9 atoms in the primitive cell, and didn't keep that symmetry.", "The magnetic order is undecided, since the lowest states are too close to rank with confidence.", "The gap depends on the order: in r²SCAN+U+rVV10 and on the same k-points, another state, with a net moment of 2.0 μB per formula unit, has a gap that is 0.12 eV narrower.", "The crystal has moments on Ru, which has no U, and in our tests on such compounds the gap in r²SCAN+U+rVV10 was typically a third of HSE06's.", "The ground state leaves out spin–orbit coupling, which is strong on Ru, and can change or remove the moments, and with them the order and any gap."]}}